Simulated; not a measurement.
{"formula": "Ba2CuMoO6", "space_group": "C2/m", "property": "magnetic ground state among collinear orders", "method": {"name": "r²SCAN", "program": "dft", "known_error": "On insulators without a U in our tests, it told rightly whether a magnet has a net moment or is an antiferromagnet in 124 of 135, missed measured ordered moments by 0.4 μB on average, and gave an order to 9 of 22 that really have none. Its competing phases and elements may have used any of our builds. Put on one zero, their energies agreed within 0.13 meV per atom in nine of ten, but about one magnetic run in fifty ended in another state."}, "notes": ["The moments are spins alone, and a site's is that within a sphere whose radius is about 0.4 of its atom's shortest bond.", "A label such as O4 counts that element's sites, in the structure's order."], "caution": "Some of these results are doubtful; see the notes after them.", "values": {"magnetic_order": "antiferromagnetic", "kind_of_order_is_decided_in_this_method": true, "net_moment_μB_per_formula_unit": 0.0, "site_moments_μB": {"Cu": [0.64, -0.64], "O4": [0.1, -0.1], "O3": [0.05, -0.05]}, "list_of_orders_from_another_structure_or_filling": [{"order": "parallel spins", "energy_meV_per_magnetic_atom": 0}, {"order": "spins opposed in none of the Cu–Cu pairs at 5.28 Å and all at 5.35 Å", "energy_meV_per_magnetic_atom": 2.1}, {"order": "spins opposed in 2/3 of the Cu–Cu pairs at 5.28 Å and none at 5.35 Å", "energy_meV_per_magnetic_atom": 3.1}, {"order": "spins opposed in half of the Cu–Cu pairs at 5.28 Å and half at 5.35 Å", "energy_meV_per_magnetic_atom": 35}, {"order": "spins opposed in all of the Cu–Cu pairs at 5.28 Å and none at 5.35 Å", "energy_meV_per_magnetic_atom": 106}, {"order": "the ground state's order (spins opposed in all of the Cu–Cu pairs at 5.28 Å and all at 5.35 Å)", "energy_meV_per_magnetic_atom": 112}]}, "structure": {"cell": {"a": 10.196, "b": 5.686, "c": 9.997, "beta": 107.96}, "sites": [["Ba", "4i", 0.1293, 0, 0.3786], ["Ba", "4i", 0.2837, 0, 0.8526], ["Cu", "4i", 0.4051, 0, 0.217], ["Mo", "2a", 0, 0, 0], ["Mo", "2d", 0, 0.5, 0.5], ["O", "4i", 0.1844, 0, 0.1238], ["O", "4i", 0.365, 0, 0.5968], ["O", "8j", 0.0485, 0.2423, 0.8887], ["O", "8j", 0.105, 0.2679, 0.631]], "relaxed_in": "r²SCAN", "starting_structure": "a calculated one from the Alexandria database"}, "ground_state": {"method": "r²SCAN", "program": "dft", "energy_above_hull_meV_per_atom": 44}, "notes_on_the_results": {"notes": ["By their coarse meshes of k-points, the list's energies can be several meV off.", "The runs in the list of orders had another structure, spin state or filling of the orbitals than the ground state, so their energies don't measure the coupling of its spins.", "The crystal's relaxation began in space group R-3m with 20 atoms in the primitive cell, and didn't keep that symmetry.", "Spins are opposed in all of the Cu–Cu pairs at 5.27 Å and in all at 5.33 Å. The spins form alternating (001) layers, 4.1 to 5.4 Å apart.", "This is the lowest state found from 18 collinear starts. The list's distances and energies, per Cu, are from rougher runs with fewer k-points, on the structure to which parallel spins first relaxed. With the two compared states relaxed and with the full k-points, this state lies 17.7 meV per Cu below parallel spins. The list leaves out further states, from +67 up.", "This order ends lower than in the list, after a relaxation that strains the crystal by up to 3.0% and shifts atoms by up to 0.26 Å.", "Parallel spins gain 174 meV per Cu on leaving the crystal's symmetry, under which the electrons share a degenerate level's orbitals equally. That comes from filling some of those orbitals rather than others, together with the distortion, and mostly from the filling if the atoms hardly move. The comparison of the orders allows for it.", "Without a U, the gap in r²SCAN of a compound with moments on an open d shell can be several times too narrow."]}}